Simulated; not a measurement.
{"formula": "K2Sr(SeO4)2", "space_group": "R-3m", "property": "electric field gradients and quadrupole couplings", "method": {"name": "r²SCAN", "program": "dft", "known_error": "In our tests on 74 crystals, 83 quadrupole couplings of various elements lay typically 10% from the measured ones, and within 25% four times in five, though small ones can be far off."}, "notes": ["The gradients are for atoms at rest. Vzz is the tensor's principal value of largest size. A coupling is the size of eQVzz/h, for the isotope's tabulated quadrupole moment Q (Stone, IAEA, INDC(NDS)-0833, 2021). A site's number counts its element's sites in the structure's order.", "The remaining notes are on the crystal's structure and ground state.", "The gap in r²SCAN is typically 20 to 30% too narrow, by our tests."], "structure": {"cell": {"a": 5.673, "c": 21.152}, "sites": [["K", "6c", 0, 0, 0.1992], ["Sr", "3a", 0, 0, 0], ["Se", "6c", 0, 0, 0.4012], ["O", "6c", 0, 0, 0.3236], ["O", "18h", 0.1586, 0.8414, 0.5733]], "relaxed_in": "r²SCAN", "starting_structure": "a calculated one, made by putting other elements into a structure from the Materials Project or the Crystallography Open Database and relaxing it with the learned potential PET-OMat"}, "values": {"sites": {"K": {"Vzz_1e21_V_per_m2": -1.29, "asymmetry": 0.0, "Vzz_axis": "along c (towards a neighbouring O)", "isotope": "39K", "quadrupole_coupling_size_MHz": 1.88, "highest_NQR_line_MHz": 0.938}, "Sr": {"Vzz_1e21_V_per_m2": -9.08, "asymmetry": 0.0, "isotope": "87Sr", "quadrupole_coupling_size_MHz": 67.0, "highest_NQR_line_MHz": 11.2}, "Se": {"Vzz_1e21_V_per_m2": -0.54, "asymmetry": 0.0}, "O1": {"Vzz_1e21_V_per_m2": 16.6, "asymmetry": 0.0, "isotope": "17O", "quadrupole_coupling_size_MHz": 10.3, "highest_NQR_line_MHz": 3.08}, "O2": {"Vzz_1e21_V_per_m2": 16.8, "asymmetry": 0.03, "isotope": "17O", "quadrupole_coupling_size_MHz": 10.4, "highest_NQR_line_MHz": 3.11}}}, "ground_state": {"method": "r²SCAN", "program": "dft", "energy_above_hull_meV_per_atom": 0, "magnetic_order": "none"}, "run_times": {"this_property": ["r²SCAN single point with electric field gradients (13 atoms, 196 k-points): 10 s on 4 vCPUs (Intel Xeon)."]}}